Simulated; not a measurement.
{"formula": "NaMn2Cl5", "space_group": "Cmcm", "property": "electric field gradients and quadrupole couplings", "method": {"name": "r²SCAN+U+rVV10 (U = 1.7 eV on Mn)", "program": "dft", "known_error": "In our tests on 74 crystals, none a known magnet or with a U, 83 quadrupole couplings lay typically 10% from the measured ones, but small ones can be far off, and in four salts with nearly degenerate d orbitals Fe's Mössbauer splittings were mostly 1.6 to 3 times too large."}, "notes": ["The gradients are for atoms at rest. Vzz is the tensor's principal value of largest size. A coupling is the size of eQVzz/h, for the isotope's tabulated quadrupole moment Q (Stone, IAEA, INDC(NDS)-0833, 2021). A site's number counts its element's sites in the structure's order.", "The gradients are those of the magnetic state, whose order, uneven filling of the orbitals or slight distortion can give a site a gradient or an asymmetry that the structure's symmetry forbids. Where it makes a site's atoms differ, the largest is given. An NQR line leaves out the hyperfine field of that order, which would split it.", "The remaining notes are on the crystal's structure and ground state.", "In our tests on five chlorides and bromides, the gap in r²SCAN with a U was up to 1.5 eV too narrow.", "r²SCAN+U+rVV10 can choose the wrong magnetic order, or give one to a crystal that really has none."], "structure": {"cell": {"a": 4.178, "b": 13.818, "c": 15.651}, "sites": [["Na", "4c", 0, 0.0723, 0.25], ["Mn", "8f", 0, 0.2152, 0.6033], ["Cl", "4c", 0, 0.7054, 0.25], ["Cl", "8f", 0, 0.0521, 0.6229], ["Cl", "8f", 0, 0.1966, 0.0706]], "relaxed_in": "r²SCAN+U+rVV10 (U = 1.7 eV on Mn)", "starting_structure": "a calculated one from the Alexandria database"}, "values": {"sites": {"Na": {"Vzz_1e21_V_per_m2": 0.7, "asymmetry": 0.71, "isotope": "23Na", "quadrupole_coupling_size_MHz": 1.75, "highest_NQR_line_MHz": 0.948}, "Mn": {"Vzz_1e21_V_per_m2": -4.87, "asymmetry": 0.34, "isotope": "55Mn", "quadrupole_coupling_size_MHz": 38.9, "highest_NQR_line_MHz": 11.4}, "Cl1": {"Vzz_1e21_V_per_m2": 6.03, "asymmetry": 0.71, "Vzz_axis": "along c", "isotope": "35Cl", "quadrupole_coupling_size_MHz": 11.9, "highest_NQR_line_MHz": 6.43}, "Cl2": {"Vzz_1e21_V_per_m2": 8.9, "asymmetry": 0.09, "Vzz_axis": "towards a neighbouring Mn", "isotope": "35Cl", "quadrupole_coupling_size_MHz": 17.6, "highest_NQR_line_MHz": 8.8}, "Cl3": {"Vzz_1e21_V_per_m2": 5.44, "asymmetry": 0.72, "Vzz_axis": "along a", "isotope": "35Cl", "quadrupole_coupling_size_MHz": 10.8, "highest_NQR_line_MHz": 5.82}}}, "ground_state": {"method": "r²SCAN+U+rVV10", "program": "dft", "energy_above_hull_meV_per_atom": 143, "magnetic_order": "antiferromagnetic"}, "notes_on_the_results": {"notes": ["By Löwdin's projections, Cl1's p orbital along the axis of Vzz holds 1.85 electrons, and the two across it 1.93 each on average; Cl2's p orbital along the axis of Vzz holds 1.80 electrons, and the two across it 1.95 each on average; Cl3's p orbital along the axis of Vzz holds 1.84 electrons, and the two across it 1.90 each on average. These counts move charge from anions to cations, so they compare only between sites with like neighbours, and to about 0.03 electron. In our tests an imbalance of under 0.2 electron followed the gradient poorly."]}, "run_times": {"this_property": ["r²SCAN+U+rVV10 single point with electric field gradients (32 atoms, 48 k-points, spin-polarised): 37 s on 16 vCPUs (AMD EPYC).", "r²SCAN+U+rVV10 single point (32 atoms, 48 k-points, spin-polarised): 51 s on 16 vCPUs (AMD EPYC).", "Together these used 23 vCPU-minutes."]}}